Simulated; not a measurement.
{"formula": "Sr4TiRuO8", "space_group": "Cmmm", "property": "electronic permittivity and Born charges", "method": {"name": "HSE06 perturbation theory, with the ions held, on the structure from r²SCAN, in its magnetic order", "program": "dft", "known_error": "In our tests of HSE06 on 15 magnetic insulators, beside four in which it gave no value or didn't finish, the electronic permittivity was typically 6% from the measured one, and no crystal's mean error was much over 10%, except in two compounds of Eu, whose values were 20 and 51% too high, but no tested crystal had a moment on a 4d or 5d metal."}, "notes": ["The indices and the reflectance, at normal incidence, hold well below the gap and above the vibrations, and the polarisability is by Clausius and Mossotti's relation. A single permittivity is a mean over directions, and the single index and the reflectance follow from the mean electronic permittivity. The principal indices are listed lowest first, and the birefringence is their spread.", "Tensors have x along a and y in the plane of a and b, and a Born tensor is that of the atom at its site's listed position, with a row for each direction of the field. An element's sites are numbered in the structure's order.", "The structure's stability wasn't tested in HSE06.", "The remaining notes are on the crystal's structure and ground state.", "r²SCAN can choose the wrong magnetic order, or give one to a crystal that really has none."], "caution": "Some of these results are doubtful; see the notes after them.", "values": {"electronic_permittivity": 4.54, "refractive_index": 2.13, "principal_refractive_indices": [2.102, 2.145, 2.147], "birefringence": 0.045, "reflectance_below_the_gap": 0.131, "electronic_polarisability_Å3_per_formula_unit": 24.8, "electronic_permittivity_tensor": [[4.61, 0, 0], [0, 4.42, 0], [0, 0, 4.6]], "born_charges_e": [{"site": "Sr1", "mean": 2.49, "tensor": [[2.35, 0, 0], [0, 2.69, 0], [0, 0, 2.43]]}, {"site": "Sr2", "mean": 2.54, "tensor": [[2.46, 0, 0], [0, 2.78, 0], [0, 0, 2.39]]}, {"site": "Ti", "mean": 6.59, "tensor": [[7.32, 0, 0], [0, 5.07, 0], [0, 0, 7.38]]}, {"site": "Ru", "mean": 4.57, "tensor": [[4.45, 0, 0], [0, 4.86, 0], [0, 0, 4.39]]}, {"site": "O1", "mean": -2.66, "tensor": [[-2.1, 0, 0], [0, -3.78, 0], [0, 0, -2.1]]}, {"site": "O2", "mean": -2.47, "tensor": [[-1.75, 0, 0], [0, -3.9, 0], [0, 0, -1.75]]}, {"site": "O3", "mean": -2.74, "tensor": [[-3.43, 0, -1.79], [0, -1.38, 0], [-1.78, 0, -3.42]]}]}, "structure": {"cell": {"a": 5.558, "b": 12.453, "c": 5.553}, "sites": [["Sr", "4i", 0, 0.3568, 0], ["Sr", "4j", 0, 0.1423, 0.5], ["Ti", "2a", 0, 0, 0], ["Ru", "2c", 0.5, 0, 0.5], ["O", "4i", 0, 0.1596, 0], ["O", "4j", 0, 0.3414, 0.5], ["O", "8o", 0.2461, 0, 0.2472]], "relaxed_in": "r²SCAN", "starting_structure": "a calculated one, made by putting other elements into a structure from the Materials Project or the Crystallography Open Database and relaxing it with the learned potential PET-OMat"}, "ground_state": {"method": "r²SCAN", "program": "dft", "energy_above_hull_meV_per_atom": 0, "magnetic_order": "antiferromagnetic"}, "notes_on_the_results": {"notes": ["Where the gap without exact exchange is narrow or closed, as it is here, HSE06's electronic permittivity can be far off.", "The remaining notes are on the crystal's structure and ground state.", "Without a U, the gap in r²SCAN of a compound with moments on an open d shell can be several times too narrow.", "The ground state leaves out spin–orbit coupling, which is strong on Ru, and can change or remove the moments, and with them the order and any gap."]}, "run_times": {"this_property": ["HSE06 single point (28 atoms, 24 k-points, spin-polarised): 55 s on 16 vCPUs (Intel Xeon).", "HSE06 DFPT permittivity and Born charges with their ground state (28 atoms, 24 k-points, further k-points of its own for the field's response, spin-polarised): 8.9 min on 32 vCPUs (Intel Xeon).", "Together these used 5.0 vCPU-hours."]}}